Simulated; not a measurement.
{"formula": "C12H12FeN10O2", "space_group": "P2_1/c", "property": "relaxed structure and formation energy", "method": {"name": "r²SCAN+rVV10", "program": "dft", "known_error": "On molecular and organic crystals with hydrogen in our tests, none with a Hubbard U, it put 14 formation energies 0.1 eV per atom below their measured enthalpies, and made volumes 5% too small, on average. Its competing phases and elements may have used any of our builds. Put on one zero, their energies agreed within 0.13 meV per atom in nine of ten, but about one magnetic run in fifty ended in another state."}, "notes": ["The hull is built from a list of measured and predicted phases of these elements, in the same method. Most of those were relaxed by a learned potential and then loosely by DFT, which in a few left the potential's cell as it was.", "In our tests the cohesive energies of 22 transition metals missed by 0.4 eV per atom on average, and a compound carries its elements' errors in proportion.", "The formation energy leaves out zero-point energy, which matters with so much hydrogen.", "The cohesive energy is relative to free atoms, and not to free molecules.", "An organic compound can lie far above the hull and still keep, since its bonds change only over high barriers.", "The groups are judged by their atoms' distances, and leave out bonds to metals.", "A label such as C1 counts that element's sites, in the structure's order.", "The formation energy is relative to ferromagnetic bcc Fe, graphite, O₂ molecules, N₂ molecules and H₂ molecules.", "Our list of phases has no other structure of this formula, so none was compared."], "caution": "Some of these results are doubtful; see the notes after them.", "structure": {"cell": {"a": 7.883, "b": 12.343, "c": 6.983, "beta": 98.57}, "sites": [["Fe", "2a", 0, 0, 0], ["C", "4e", 0.0855, 0.2156, 0.959], ["C", "4e", 0.2264, 0.1596, 0.8934], ["C", "4e", 0.3148, -0.0101, 0.8108], ["C", "4e", 0.3681, 0.2089, 0.8346], ["C", "4e", 0.4571, 0.034, 0.7445], ["C", "4e", 0.4866, 0.1448, 0.759], ["O", "4e", 0.143, 0.0092, 0.2613], ["N", "4e", 0.0497, 0.1797, 0.4706], ["N", "4e", 0.0416, 0.6549, 0.4891], ["N", "4e", 0.1032, 0.677, 0.9679], ["N", "4e", 0.1587, 0.7245, 0.4434], ["N", "4e", 0.2007, 0.0506, 0.8869], ["H", "4e", 0.1088, 0.0692, 0.3429], ["H", "4e", 0.1387, 0.5578, 0.8389], ["H", "4e", 0.2913, 0.5965, 0.3068], ["H", "4e", 0.3815, 0.2039, 0.3461], ["H", "4e", 0.4011, 0.6808, 0.788], ["H", "4e", 0.4524, 0.4815, 0.8122]], "relaxed_in": "r²SCAN+rVV10", "before_relaxation": {"source": "a measured one from the Crystallography Open Database", "space_group": "P2_1/c", "cell": {"a": 8.114, "b": 12.924, "c": 7.36, "beta": 96.02}, "sites": [["Fe", "2a", 0, 0, 0], ["C", "4e", 0.0757, 0.221, 0.9502], ["C", "4e", 0.2204, 0.1717, 0.8826], ["C", "4e", 0.336, 0.0155, 0.8123], ["C", "4e", 0.3524, 0.2259, 0.8246], ["C", "4e", 0.4708, 0.0651, 0.7511], ["C", "4e", 0.48, 0.1717, 0.7593], ["O", "4e", 0.1338, 0.009, 0.2658], ["N", "4e", 0.0442, 0.1784, 0.4625], ["N", "4e", 0.0462, 0.6638, 0.4914], ["N", "4e", 0.1046, 0.6742, 0.9689], ["N", "4e", 0.1588, 0.732, 0.441], ["N", "4e", 0.2133, 0.0672, 0.8795], ["H", "4e", 0.1091, 0.0606, 0.3292], ["H", "4e", 0.1461, 0.5491, 0.8199], ["H", "4e", 0.3306, 0.5563, 0.3065], ["H", "4e", 0.355, 0.2022, 0.3296], ["H", "4e", 0.4292, 0.7063, 0.7787], ["H", "4e", 0.4457, 0.527, 0.795]]}}, "values": {"formation_energy_eV_per_atom": -0.103, "energy_above_hull_meV_per_atom": 229, "cohesive_energy_eV_per_atom": 4.94, "band_gap_eV": 1.48, "gap_is_direct": false, "least_direct_gap_eV": 1.49, "density_g_per_cm3": 1.9, "volume_Å3_per_atom": 9.08, "magnetic_order": "none", "list_of_orders": [{"order": "spins opposed in none of the Fe–Fe pairs at 6.98 Å, all at 7.09 Å and all at 7.88 Å (3.4 μB on Fe)", "energy_meV_per_magnetic_atom": -1.3}, {"order": "spins opposed in all of the Fe–Fe pairs at 6.98 Å, half at 7.09 Å and all at 7.88 Å (3.4 μB on Fe)", "energy_meV_per_magnetic_atom": -0.8}, {"order": "spins opposed in none of the Fe–Fe pairs at 6.98 Å, all at 7.09 Å and none at 7.88 Å (3.4 μB on Fe)", "energy_meV_per_magnetic_atom": -0.6}, {"order": "spins opposed in none of the Fe–Fe pairs at 6.98 Å, none at 7.09 Å and all at 7.88 Å (3.4 μB on Fe)", "energy_meV_per_magnetic_atom": -0.6}, {"order": "parallel spins (3.4 μB on Fe)", "energy_meV_per_magnetic_atom": 0}], "covalent_groups_of_non_metals_per_formula_unit": {"C6H4N5": 2, "H2O": 2}, "dimensions_of_bonding": 0, "is_polar": false, "nearest_neighbours_Å": {"O–H": 0.99, "C–H": 1.08, "N–N": 1.31, "C–N": 1.33, "Fe–N": 1.94}, "neighbours": {"Fe": "4 N (2 at 1.94 and 2 at 1.97 Å) and 2 O at 2.00 Å [FeN₄O₂ octahedron, angles 82 to 98°]", "C1": "2 N at 1.33 and 1.34 Å and 1 C at 1.44 Å", "C2": "1 N at 1.36 Å and 2 C at 1.39 and 1.44 Å", "C3": "1 H at 1.08 Å, 1 N at 1.34 Å and 1 C at 1.39 Å (N–C–C 122°)", "C4, C5 and C6": "1 H at 1.08 Å and 2 C at 1.39 Å (C–C–C 118 to 120°)", "O": "2 H at 0.99 and 1.00 Å (106° apart) and 1 Fe at 2.00 Å", "N1": "1 C at 1.33 Å and 1 N at 1.34 Å (C–N–N 105°)", "N2": "1 N at 1.33 Å, 1 C at 1.34 Å (N–N–C 106°) and 1 Fe at 1.94 Å", "N3 and N4": "2 N at 1.31 to 1.34 Å (108 to 111° apart)", "N5": "2 C at 1.34 and 1.36 Å (117° apart) and 1 Fe at 1.97 Å", "H1": "1 O at 1.00 Å, facing 1 N at 1.73 Å (O–H···N 176°)", "H2": "1 O at 0.99 Å, facing 1 N at 1.77 Å (O–H···N 173°)", "H3, H4, H5 and H6": "1 C at 1.08 Å"}, "lowest_mixture_of_other_formulas": [{"formula": "C3H6N6", "space_group": "P2_1/c", "share_of_atoms": 0.608, "formation_energy_eV_per_atom": -0.23}, {"formula": "C", "share_of_atoms": 0.194}, {"formula": "NH4CH2O2N", "space_group": "Ibam", "share_of_atoms": 0.099, "formation_energy_eV_per_atom": -0.731, "structure_is_from": "the Materials Project"}, {"formula": "Fe3O4", "space_group": "Fd-3m", "share_of_atoms": 0.063, "formation_energy_eV_per_atom": -1.677, "structure_is_from": "the Materials Project"}, {"formula": "NH3", "space_group": "P2_13", "share_of_atoms": 0.036, "formation_energy_eV_per_atom": -0.365, "structure_is_from": "the Materials Project"}], "energy_above_that_mixture_meV_per_atom": 229}, "measured": ["Measured at an unlisted temperature: a = 8.114 Å, b = 12.924 Å, c = 7.360 Å and β = 96.02° (Hu et al., Acta Crystallographica E, 2009; COD 2221402). The relaxed volume is 12.5% smaller. In the measured cell, the relaxed fractional coordinates put the farthest atom 0.61 Å from its measured place. One Fe atom's 4 nearest N in the measured crystal lie at a mean of 2.18 Å, and in the relaxed one the same atoms lie at a mean of 1.96 Å. Either the calculation or the measurement may be at fault, since published coordinates are often much less sure than the cell."], "notes_on_the_results": {"notes": ["DFT reaches this structure both by itself and after a learned potential has taken the relaxation's first steps. No distortion of lower symmetry was looked for, except any that an order of spins or orbitals brings, so the crystal may be unstable against one.", "Its volume ends 12% smaller than in the measured structure from which it began. The calculation leaves out thermal and zero-point expansion.", "An atom of Fe has a shortest bond of 1.94 Å, against 2.14 in the starting structure. So it may have ended in a lower spin state than the real crystal's, and then the structure, moments and gap aren't the real one's.", "The strongest bonds, judged by their lengths, form separate FeC₁₂O₂N₁₀H₁₂ groups, and the shortest contact between those is N–H at 1.73 Å. Between atoms other than H it is O–N at 2.73 Å.", "This is the lowest state found from 15 collinear starts. The list's distances and energies, per Fe, are from rougher runs with fewer k-points, on one structure close to the final one. With the two compared states relaxed and with the full k-points, this state lies 216 meV per Fe below parallel spins. The list leaves out further states, from −0.2 up.", "The band gap is indirect, from Γ to a point near k = (0.19, 0.06, −0.39). The least direct gap lies at a point near k = (0.11, 0, −0.41). Here k is in the reciprocal axes of the conventional cell.", "In our tests on crystals of molecules, so narrow a gap in r²SCAN+rVV10 was typically 40 to 50% narrower than HSE06's."]}, "run_times": {"relaxation_and_ground_state": ["The learned potential PET-OMat, first guess at the structure, which DFT may not use (74 atoms): 30 s on 4 vCPUs (AMD EPYC).", "r²SCAN+rVV10 single point, 21 runs: from 9 s (74 atoms, 8 k-points, light settings) to 1.7 min (148 atoms, 24 k-points, spin-polarised, light settings) on 16 vCPUs, summing to 9.9 min.", "r²SCAN+rVV10 relaxation, 13 runs: from 18 s (74 atoms, 60 k-points, 2 steps) to 16 min (148 atoms, 16 k-points, spin-polarised, 16 steps) on 16 vCPUs, summing to 35 min.", "r²SCAN+rVV10 single point with band energies, 2 runs (74 atoms, 20 k-points): 13 s (bands at 33 k-points) and 25 s (bands at 69 k-points) on 16 vCPUs (Intel Xeon).", "Together these used 12 vCPU-hours."]}}